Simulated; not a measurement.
{"formula": "CuMoTeO6", "space_group": "P-42_1m", "property": "magnetic ground state among collinear orders", "method": {"name": "r²SCAN+rVV10", "program": "dft", "known_error": "On insulators without a U in our tests, it told rightly whether a magnet has a net moment or is an antiferromagnet in 124 of 135, missed measured ordered moments by 0.4 μB on average, and gave an order to 9 of 22 that really have none. Its competing phases and elements may have used any of our builds. Put on one zero, their energies agreed within 0.13 meV per atom in nine of ten, but about one magnetic run in fifty ended in another state."}, "notes": ["The moments are spins alone, and a site's is that within a sphere whose radius is about 0.4 of its atom's shortest bond.", "A label such as O3 counts that element's sites, in the structure's order.", "The values with spin–orbit coupling rest on a further run, with no atom moved and the spins started along c. All the others leave it out.", "r²SCAN binds monovalent Cu in oxides too weakly against divalent Cu and the metal, by about 0.1 eV for each Cu atom in our test against measurement. So it makes Cu₂O unstable against CuO and Cu, though the real one is stable.", "Without a U, the gap in r²SCAN+rVV10 of a compound with moments on an open d shell can be several times too narrow."], "caution": "Some of these results are doubtful; see the notes after them.", "structure": {"cell": {"a": 5.132, "c": 8.762}, "sites": [["Cu", "2a", 0, 0, 0], ["Mo", "2c", 0, 0.5, 0.3166], ["Te", "2c", 0, 0.5, 0.7584], ["O", "4e", 0.191, 0.691, 0.4317], ["O", "4e", 0.2827, 0.7827, 0.792], ["O", "4e", 0.3032, 0.8032, 0.0948]], "relaxed_in": "r²SCAN+rVV10", "starting_structure": "a calculated one from the Open Quantum Materials Database"}, "values": {"magnetic_order": "ferromagnetic", "kind_of_order_is_decided_in_this_method": false, "net_moment_μB_per_formula_unit": 1.0, "magnetisation_T": 0.1, "site_moments_μB": {"Cu": 0.71, "O3": 0.11}, "with_spin_orbit": {"sizes_of_spin_moments_μB": {"Cu": 0.7}, "net_spin_moment_μB_per_formula_unit": 1.0}, "without_it_on_the_same_k_points": {"sizes_of_spin_moments_μB": {"Cu": 0.71}, "net_spin_moment_μB_per_formula_unit": 1.0}, "list_of_orders": [{"order": "spins opposed in none of the Cu–Cu pairs at 3.63 Å, none at 5.13 Å and all at 8.76 Å", "energy_meV_per_magnetic_atom": 0.0}, {"order": "parallel spins", "energy_meV_per_magnetic_atom": 0}, {"order": "spins opposed in 1/4 of the Cu–Cu pairs at 3.63 Å, half at 5.13 Å and none at 8.76 Å", "energy_meV_per_magnetic_atom": 4.8}, {"order": "spins opposed in half of the Cu–Cu pairs at 3.63 Å, all at 5.13 Å and all at 8.76 Å", "energy_meV_per_magnetic_atom": 9.1}, {"order": "spins opposed in all of the Cu–Cu pairs at 3.63 Å, none at 5.13 Å and all at 8.76 Å", "energy_meV_per_magnetic_atom": 24}]}, "ground_state": {"method": "r²SCAN+rVV10", "program": "dft", "energy_above_hull_meV_per_atom": 64}, "notes_on_the_results": {"notes": ["By their coarse meshes of k-points, the list's energies can be several meV off.", "The magnetic order is undecided, since the lowest states are too close to rank with confidence. One of them has opposed spins and no net moment, and the values are for another.", "This is the lowest state found from ten collinear starts. The list's distances and energies, per Cu, are from rougher runs with fewer k-points, on the structure relaxed from parallel spins. With the full k-points, and relaxed only where that promised a gain, the best other state lies within 0.1 meV per Cu of it. The list leaves out further states, from +9.2 up."]}}